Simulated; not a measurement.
{"formula": "TiCoSb", "space_group": "F-43m", "property": "point defect", "of": {"defect": "Ti vacancy"}, "method": {"name": "HSE06 supercell at one k-point, with the atoms held where r²SCAN left them after a search in PBEsol, and corrected for its size", "program": "VASP 6.6.1, with our DFT code for the band gap and the permittivities, and pydefect 0.10.1 for the correction", "known_error": "This sort of defect wasn't checked systematically, but donors' levels deeper than 0.1 eV were 0.3 eV from measured ones on average, and anion vacancies' 0.5 eV."}, "notes": ["Each charge's spin was chosen in PBEsol, at a k-point that splits degenerate levels, so a higher one may be the true one.", "HSE06 may make the gap of a non-magnetic compound of Co far too wide, as it does pyrite's by over 1 eV, so levels may lie nearer one edge or both than is given.", "The remaining notes are on the crystal's structure and ground state.", "The gap in r²SCAN is typically 20 to 30% too narrow, by our tests."], "caution": "Some of these results are doubtful; see the notes after them.", "values": {"host_band_gap_eV": 1.41}, "structure": {"cell": {"a": 5.853}, "sites": [["Ti", "4a", 0, 0, 0], ["Co", "4c", 0.25, 0.25, 0.25], ["Sb", "4b", 0.5, 0.5, 0.5]], "relaxed_in": "r²SCAN", "starting_structure": "a calculated one from the Materials Project"}, "ground_state": {"method": "r²SCAN", "program": "our DFT code", "energy_above_hull_meV_per_atom": 0, "magnetic_order": "none"}, "notes_on_the_results": {"notes": ["Charges from +2 to −4 were calculated, in a supercell of 48 atoms whose images lie 10.1 Å apart. There, at one mean-value k-point, away from Γ, VASP relaxed 17 defect structures with PBEsol, and then, with r²SCAN, the best at each charge that the defect held. A relaxation stops, often at its first step in the second functional, once it is predicted to gain under 4 meV more in the first or 8 meV in the second, and that gain is counted. One that runs out of steps may have up to 50 meV left. The size correction (after Kumagai and Oba) uses a static permittivity of 29.", "VASP then ran HSE06 on seven of the defect's structures and on the perfect cell, with the atoms held. Those are the states that were stable in r²SCAN or might become so, and the hybrid hasn't tested any other charge. The valence-band top is the perfect cell's highest level, moved by r²SCAN's step from its k-point to the true top, and the gap of 1.4 eV is HSE06's by our DFT code. These values leave out spin–orbit coupling, which narrows the ground state's gap by 0.02 eV.", "A charge of +1 isn't counted, since its last carriers may belong to the host, and stay near the defect only in so small a cell. But it may be a real state of the defect.", "As the Fermi level rises through the gap, the defect's charge seems to go from +1 to −1, then −3. (+1/−1) isn't settled: at a charge of 0, a further hole may well be held like the one before it, but this method can't show by how much. Whatever that state's energy, the charges +1 and −1 cross 0.53 eV above the valence-band top and 0.87 eV below the conduction-band bottom, so the acceptor level is at least that deep. The charge of +1 may not be stable at all, since the state at a charge of 0 may lie lower. (−1/−3) isn't settled, and came out 1.31 eV above the valence-band top and 0.09 eV below the conduction-band bottom. It takes more than one electron at once, but there the charge −2 lies 0.02 eV higher, so near that a negative U isn't shown.", "Counting from the valence-band top, the study from r²SCAN's energies, in the same gap, has (+2/−1) unsettled at 0.34 eV; (−1/−3) at 0.95 eV; (−3/−4) at 1.03 eV. Not all of that study's levels are settled.", "At a charge of −1, with three unpaired electrons, its 4 nearest Co (at first 2.53 Å away) move by under 0.05 Å on average, and its 6 nearest Sb (at first 2.93 Å away) move by under 0.05 Å on average. At a charge of +1, with one unpaired electron, its 4 nearest Co (at first 2.53 Å away) move about 0.05 Å inwards, and its 6 nearest Sb (at first 2.93 Å away) move by under 0.05 Å on average. At a charge of −3, with one unpaired electron, its 4 nearest Co (at first 2.53 Å away) move about 0.1 Å outwards, and its 6 nearest Sb (at first 2.93 Å away) move about 0.05 Å inwards.", "At a charge of +1, −1 and −3 the host's own atoms have taken moments in the hybrid, which the runs without spin lack. That can make it far too stable, so these levels and energies can't be trusted. That near the conduction-band bottom, and at so high a charge, (−1/−3) may not lie in the gap at all, given the error of the correction for the cell's size.", "These further numbers aren't settled. By HSE06's own states, at +2, +1, 0, −1, −2, −3 and −4, (0/−1) lies 1.67 eV inside the valence band."]}, "run_times": {"this_property": ["Our DFT code, r²SCAN single point (3 atoms, 6×6×6 k-mesh): 4 s on 4 vCPUs (Intel Xeon 6975P-C).", "Our DFT code, HSE06 single point with band energies (3 atoms, 7×7×7 k-mesh, bands at 5 k-points): 44 s on 16 vCPUs (AMD EPYC).", "Our DFT code, r²SCAN single point with band energies (3 atoms, 7×7×7 k-mesh, bands at 4 k-points): 5 s on 4 vCPUs (AMD EPYC).", "Our DFT code, r²SCAN DFPT Γ-point phonons, permittivity and Born charges with their ground state (3 atoms, 7×7×7 k-mesh, further k-points of its own for the field's response): 8 s on 4 vCPUs (AMD EPYC).", "pydefect, finite-size charge corrections, 26 runs: 2 to 3 s each on 4 vCPUs, summing to 63 s.", "Its runs, timed or not, include those on the perfect crystal, and the semilocal search for the defect's structures."]}}